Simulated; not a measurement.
{"formula": "La2Pt4Ga3Si", "space_group": "P-4m2", "property": "electric field gradients and quadrupole couplings", "method": {"name": "r²SCAN", "program": "dft", "known_error": "These runs use's own PAW data, which differ from the ground state's."}, "notes": ["The gradients are for atoms at rest. Vzz is the tensor's principal value of largest size. A coupling is the size of eQVzz/h, for the isotope's tabulated quadrupole moment Q (Stone, IAEA, INDC(NDS)-0833, 2021). A site's number counts its element's sites in the structure's order.", "Spin–orbit coupling is left out, which can move the gradients at and beside Pt. In our tests it moved some heavy elements' by next to nothing, and Bi's in Bi₂Se₃ by over half."], "caution": "Some of these results are doubtful; see the notes after them.", "structure": {"cell": {"a": 4.348, "c": 10.167}, "sites": [["La", "2g", 0, 0.5, 0.2566], ["Pt", "1a", 0, 0, 0], ["Pt", "1b", 0.5, 0.5, 0], ["Pt", "2g", 0, 0.5, 0.6214], ["Ga", "1c", 0.5, 0.5, 0.5], ["Ga", "2g", 0, 0.5, 0.87], ["Si", "1d", 0, 0, 0.5]], "relaxed_in": "r²SCAN", "starting_structure": "a calculated one from the Alexandria database"}, "values": {"sites": {"La": {"Vzz_1e21_V_per_m2": 3.54, "asymmetry": 0.04, "isotope": "139La", "quadrupole_coupling_size_MHz": 17.6, "highest_NQR_line_MHz": 3.77}, "Pt1": {"Vzz_1e21_V_per_m2": 6.39, "asymmetry": 0.0, "Vzz_axis": "along c"}, "Pt2": {"Vzz_1e21_V_per_m2": 6.87, "asymmetry": 0.0, "Vzz_axis": "along c"}, "Pt3": {"Vzz_1e21_V_per_m2": 11.1, "asymmetry": 0.79, "Vzz_axis": "at right angles to c"}, "Ga1": {"Vzz_1e21_V_per_m2": -4.1, "asymmetry": 0.0, "isotope": "69Ga", "quadrupole_coupling_size_MHz": 16.9, "highest_NQR_line_MHz": 8.47}, "Ga2": {"Vzz_1e21_V_per_m2": -3.22, "asymmetry": 0.14, "isotope": "69Ga", "quadrupole_coupling_size_MHz": 13.3, "highest_NQR_line_MHz": 6.69}, "Si": {"Vzz_1e21_V_per_m2": -1.84, "asymmetry": 0.0}}}, "ground_state": {"method": "r²SCAN", "program": "dft", "energy_above_hull_meV_per_atom": 18, "magnetic_order": "none"}, "notes_on_the_results": {"notes": ["At Pt1, a coarser mesh of k-points changes the gradient by 7%.", "At Pt2, a coarser mesh of k-points changes the gradient by 5%.", "By Löwdin's projections in the DFT code, Pt1's d orbitals hold 9.00 electrons, and dxy + dx²−y² − (dxz + dyz)/2 − dz² is −0.05, with z along the axis of Vzz; Pt2's d orbitals hold 9.00 electrons, and dxy + dx²−y² − (dxz + dyz)/2 − dz² is −0.04, with z along the axis of Vzz; Pt3's d orbitals hold 8.95 electrons, and dxy + dx²−y² − (dxz + dyz)/2 − dz² is +0.02, with z along the axis of Vzz. These counts move charge from anions to cations, so they compare only between sites with like neighbours, and to about 0.03 electron. A positive imbalance makes Vzz more positive, but uneven p orbitals, which aren't counted, often outweigh it.", "The gradient at Pt1, Pt2 and Pt3 is what is left of large parts that cancel.", "At La, Ga1, Ga2 and Si, a coarser mesh of k-points may change the gradient by up to a quarter, or by 0.04 × 10²¹ V/m² where it is small.", "We haven't compared a gradient at Pt1, Pt2 and Pt3 with measurement, so the known error doesn't cover it."]}, "run_times": {"this_property": ["r²SCAN single point with electric field gradients (10 atoms, 2,048 k-points): 1.9 min on 4 vCPUs (Intel Xeon).", "r²SCAN single point with electric field gradients on a coarser k-mesh as a check (10 atoms, 968 k-points): 1.7 min on 4 vCPUs (Intel Xeon).", "r²SCAN single point (10 atoms, 486 k-points): 44 s on 4 vCPUs (AMD EPYC).", "Together these used 17 vCPU-minutes."]}}